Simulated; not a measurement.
{"formula": "Ca6Au5", "space_group": "Immm", "property": "vacancy", "of": {"defect": "Ca vacancy", "site": ["Ca", "4g", 0, 0.2464, 0], "charge": 0}, "method": {"name": "r²SCAN supercell, relaxed in a fixed cell", "program": "dft", "known_error": "In 25 pure metals the vacancy's energy was 0.3 eV from the measured one on average and up to 1.1 eV off; no alloy or metallic compound was checked, and of magnetic compounds only two oxides, whose O vacancies were 0.3 and 0.9 eV too high."}, "notes": ["It is in a supercell of 55 atoms that repeats every 11.4 Å.", "Its cell was run without spin, so no moment was looked for.", "In the compound the chemical potential of Ca is at most its element's, and wherever it is lower, the vacancy costs less by as much.", "An element's sites are numbered in the order in which the structure lists them.", "The values leave out spin–orbit coupling."], "values": {"formation_energy_with_its_atom_put_in_its_element_eV": 1.36, "the_same_with_no_atom_moved_eV": 1.92, "element_as": "fcc Ca (space group Fm-3m)", "change_of_net_moment_muB": null}, "structure": {"cell": {"a": 5.094, "b": 7.21, "c": 15.279}, "sites": [["Ca", "4g", 0, 0.2464, 0], ["Ca", "8l", 0, 0.2519, 0.3324], ["Au", "2b", 0, 0.5, 0.5], ["Au", "4i", 0, 0, 0.1675], ["Au", "4j", 0.5, 0, 0.3359]], "relaxed_in": "r²SCAN", "starting_structure": "a calculated one from the Alexandria database"}, "ground_state": {"method": "r²SCAN", "program": "dft", "energy_above_hull_meV_per_atom": 52, "magnetic_order": "none"}, "notes_on_the_results": {"notes": ["Of the sites that DFT relaxed, the cheapest is Ca1.", "Relaxing moves the nearest atoms: 6 Au by 0.31 Å outwards on average; 6 Ca by 0.30 to 0.51 Å inwards.", "A learned potential (PET-OMat) gave DFT its first guesses, and found no other low minimum by pushing the atoms around this vacancy. From the undistorted crystal, DFT reached the same energy. Also relaxed: Ca2, 0.08 eV higher (its largest move is Ca's 0.52 Å)."]}, "run_times": {"this_property": ["The learned potential PET-OMat, relaxations of a supercell with a vacancy (54 atoms, 2 defect positions): 48 s on 16 vCPUs (AMD EPYC).", "r²SCAN relaxation in a fixed cell, 5 runs (12 k-points): from 48 s (55 atoms, 4 steps) to 2.5 min (54 atoms, 6 steps) on 16 vCPUs (Intel Xeon), summing to 8.3 min.", "r²SCAN single point, 5 runs: from 16 s (54 atoms, 12 k-points) to 6.1 min (54 atoms, 100 k-points) on 16 vCPUs, summing to 12 min.", "r²SCAN single point (11 atoms, 60 k-points): 15 s on 4 vCPUs (Intel Xeon).", "Together these used 5.5 vCPU-hours.", "Its runs, timed or not, include those on the perfect crystal, but not any shared ones behind its element's energy."]}}